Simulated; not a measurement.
{"formula": "BN", "space_group": "Fmm2", "property": "Seebeck coefficient against doping and temperature", "of": {"carriers": "holes"}, "method": {"name": "Boltzmann equation at a constant relaxation time, on r²SCAN's bands with spin–orbit coupling and without rVV10", "program": "The DFT code and BoltzTraP2 26.3.1", "known_error": "In our only tests with gaps over 1 eV in r²SCAN, on three oxides and TiCoSb, whose gaps reach 2.2 eV, it fell short of all 14 measured coefficients, typically by a third."}, "notes": ["BoltzTraP2 interpolated the bands from 716 k-points that symmetry leaves distinct, and misses further points near the edges by about 1 meV.", "Each mass is that of one parabolic band with as many holes and the same conductivity or Seebeck coefficient.", "The values without an axis are for grains of all orientations side by side.", "While one sign of carrier conducts, the coefficient depends on how the relaxation time changes with energy, and not on its length. The second set of values has scattering in proportion to the density of states, which in doped crystals missed measurements by more, nearly always falling short, and sometimes had the wrong sign.", "Doping only moves the Fermi level in the static crystal's bands, which is crude at 10²¹ per cm³. Phonon drag and polarons are left out, and whether the crystal can be so doped or so heated isn't calculated.", "The remaining notes are on the crystal's structure and ground state.", "The gap in r²SCAN+rVV10 is typically 20 to 30% too narrow, by our tests."], "caution": "Some of these results are doubtful; see the notes after them.", "values": {"net_doping_per_cm3": [1e+18, 1e+19, 1e+20, 1e+21], "seebeck_coefficient_microvolt_per_K": {"300 K": [560, 363, 178, 56], "600 K": [657, 459, 266, 111], "900 K": [721, 523, 328, 158]}, "seebeck_coefficient_with_scattering_by_density_of_states_microvolt_per_K": {"300 K": [507, 311, 134, 29], "600 K": [599, 402, 211, 60], "900 K": [653, 455, 261, 93]}, "seebeck_coefficient_by_axis_microvolt_per_K": {"a": {"300 K": [560, 363, 178, 57], "600 K": [658, 460, 267, 113], "900 K": [723, 525, 330, 161]}, "b": {"300 K": [559, 362, 176, 54], "600 K": [653, 456, 262, 104], "900 K": [712, 514, 319, 146]}, "c": {"300 K": [560, 363, 178, 57], "600 K": [658, 460, 267, 112], "900 K": [722, 524, 329, 159]}}, "conductivity_over_relaxation_time_1e18_per_ohm_m_s": {"300 K": [0.03, 0.3, 3.0, 29], "600 K": [0.029, 0.29, 2.9, 29], "900 K": [0.029, 0.29, 2.9, 28]}, "conductivity_over_relaxation_time_by_axis_1e18_per_ohm_m_s": {"a": {"300 K": [0.034, 0.34, 3.4, 33], "600 K": [0.034, 0.34, 3.3, 33], "900 K": [0.033, 0.33, 3.3, 33]}, "b": {"300 K": [0.014, 0.14, 1.4, 13], "600 K": [0.014, 0.14, 1.4, 13], "900 K": [0.013, 0.13, 1.3, 12]}, "c": {"300 K": [0.042, 0.42, 4.1, 40], "600 K": [0.041, 0.41, 4.1, 40], "900 K": [0.04, 0.4, 4.0, 40]}}, "fermi_level_below_the_valence_band_top_eV": {"300 K": [-0.1, -0.04, 0.03, 0.2], "600 K": [-0.26, -0.14, -0.01, 0.19], "900 K": [-0.44, -0.26, -0.08, 0.16]}, "conductivity_mass_in_electron_masses": {"300 K": [0.94, 0.94, 0.94, 0.98], "600 K": [0.96, 0.96, 0.96, 0.99], "900 K": [0.97, 0.97, 0.98, 1.0]}, "seebeck_mass_in_electron_masses": {"300 K": [1.7, 1.7, 1.7, 1.9], "600 K": [1.8, 1.8, 1.8, 2.0], "900 K": [1.9, 1.9, 2.0, 2.2]}, "highest_power_factor_over_relaxation_time_1e10_W_per_m_K2_s": {"300 K": 10, "600 K": 35, "900 K": 70}, "doping_at_that_power_factor_per_cm3": {"300 K": 2e+20, "600 K": 1e+21, "900 K": 1e+21}, "seebeck_coefficient_at_that_power_factor_microvolt_per_K": {"300 K": 121, "600 K": 111, "900 K": 158}, "gap_of_these_bands_eV": 3.94}, "structure": {"cell": {"a": 2.502, "b": 6.586, "c": 4.327}, "sites": [["B", "4a", 0, 0, 0], ["N", "4a", 0, 0, 0.3335]], "relaxed_in": "r²SCAN+rVV10", "starting_structure": "a calculated one from the Materials Project"}, "ground_state": {"method": "r²SCAN+rVV10", "program": "dft", "energy_above_hull_meV_per_atom": 0, "magnetic_order": "none"}, "notes_on_the_results": {"notes": ["The bands have a gap of 3.94 eV, against a gap of 3.94 eV without spin–orbit coupling.", "Within 0.3 eV of their top, the valence bands have maxima at a point near k = (0.27, 0, 1) (2 valleys). Here k is in the reciprocal axes of the conventional cell. Valleys with a barrier of under 15 meV between them count as one.", "The highest power factor is sought among the dopings of 10¹⁷ to 10²¹ per cm³ that give the coefficient the carriers' own sign, and leave the Fermi level within 0.5 eV of the gap. At 600 and 900 K it is still rising at one of those limits."]}, "run_times": {"this_property": ["r²SCAN single point, 2 runs (2 atoms): 2 s (480 k-points) and 3 s (1,920 k-points) on 4 vCPUs (Intel Xeon).", "r²SCAN single point with band energies, 2 runs (2 atoms, 480 k-points): 1 s (bands at 18 k-points) and 3 s (bands at 499 k-points) on 4 vCPUs (Intel Xeon).", "r²SCAN+SOC single point with band energies, 3 runs (2 atoms, 480 k-points): from 5 s (bands at 313 k-points) to 5 s (bands at 192 k-points) on 4 vCPUs (AMD EPYC), summing to 15 s.", "BoltzTraP2, band interpolation and Boltzmann transport (2 atoms, 4 bands, 716 irreducible k-points): 21 s on 4 vCPUs (AMD EPYC).", "BoltzTraP2, band interpolation and search for valleys (2 atoms, 4 bands, 716 irreducible k-points): 20 s on 4 vCPUs (AMD EPYC).", "Together these used 4.3 vCPU-minutes."]}}